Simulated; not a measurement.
{"material": "K₀.₅Na₀.₅NbO₃/BiAl₀.₅Ga₀.₅O₃ on BiAl₀.₅Ga₀.₅O₃(001)", "family": "junctions of perovskite oxides", "design": {"substrate": "BiAl0.5Ga0.5O3", "face": "001", "first": "K0.5Na0.5NbO3", "second": "BiAl0.5Ga0.5O3"}, "junction": "K₀.₅Na₀.₅NbO₃/BiAl₀.₅Ga₀.₅O₃ on BiAl₀.₅Ga₀.₅O₃(001)", "structure": "perovskite", "substrate": "BiAl₀.₅Ga₀.₅O₃", "face": "(001)", "method": {"program": "dft", "version": "0.2.0 for most permittivities and relaxations of superlattices", "settings": "PAW at 520 eV. Each layer is relaxed in r²SCAN as a strained bulk crystal. Its band edges are those of a dielectric-dependent hybrid, which is PBE0 with its share of exact exchange set once to the inverse of the layer's electronic permittivity in r²SCAN. r²SCAN adds the shifts from a finer k-mesh and from spin–orbit coupling. The potentials at the atoms of an r²SCAN superlattice line up the two layers, whose middles are held while the interfaces relax, and the barriers are the mean of its two interfaces'."}, "check_against_measurements": {"summary": "The barrier for holes was compared with five measured junctions (Schafranek et al., 2011; Treske et al., 2015; Baniecki et al., 2017; Kim et al., 2019; Hoffmann et al., 2026), which are too few for a verdict. Two of the five are photoemission values that their authors think 0.3 and 0.4 eV too small, and two more junctions were left out since laboratories disagree. Its mean error was 0.58 eV in a value, more than the measured values' mean size of 0.34 eV, and 0.43 eV in a change between two junctions, which beats predicting no change (0.73 eV) only through one of the five. Two barriers calculated as 1.1 eV were measured as 0.16 and 0.30 eV, and one calculated as −0.54 eV as 0.15 eV. HSE06, which hadn't been chosen beforehand, did better on the same five, with 0.37 eV in a value and 0.16 eV in a change. The barrier for electrons did worse than predicting no change, with a mean error of 1.2 eV on six junctions, whose values were derived from valence offsets and gaps, or from tunnelling fits that their authors call underestimates (Kim et al., 2017 and 2019; Cho et al., 2021). Alloys and the gaps are unchecked.", "properties": {"barrier for holes": {"bar": "missed, with too few cases, an error in a change of 0.43 eV, against a bar of 0.35 and 0.73 for predicting no change, and an error in a value of 0.58 eV, against a bar of 0.17", "least_change_taken_as_resolved": "0.75 eV"}}, "failed": {"barrier for electrons": "an error in a change of 0.83 eV, against a bar of 0.13 and 0.27 for predicting no change"}}, "warnings": "An alloy is one small ordered cell, the interfaces are undoped, and the atoms don't vibrate. Whether a layer could be grown, or would relax its strain, separate or take another structure, is untested. Each bulk layer keeps a centre of inversion, so a ferroelectric is calculated unpolarised. The superlattice's free planes can polarise. In five junctions with a titanate, barring their moves in the plane changed the r²SCAN line-up by up to 0.05 eV. Relaxed in the DFT code's r²SCAN, eleven alloys' lattice constants lay from 0.1% below to 0.8% above the interpolated ones, so an alloy's strains can be out by that much. Two B cations in equal amounts are in rock-salt order, whose gap may be far from a random alloy's. The layers share an AO plane at one interface and a BO₂ plane at the other, and the barriers are the mean of the two. Those planes leave no charge even where the cations' valences differ, so any electron gas is left out.", "definitions": "The barrier for electrons is the second layer's conduction edge less the first's, and that for holes is the first's valence edge less the second's. Of the four methods, the last is the result, and the only one that the check against measurements speaks of. The substrate only sets the lattice in the plane. Strain is positive under tension, against a lattice that in an alloy is interpolated linearly between calculated ones.", "barriers_from_the_first_layer_into_the_second_eV": {"r²SCAN": {"electrons": 1.455, "holes": -0.629}, "HSE06": {"electrons": 1.297, "holes": -0.765}, "dielectric-dependent hybrid": {"electrons": 1.271, "holes": -0.79}, "that hybrid with spin–orbit coupling": {"electrons": 0.66, "holes": -0.756}}, "calculated_alignment": "staggered (type II)", "layers": [{"material": "K₀.₅Na₀.₅NbO₃", "is_an_ordered_model_of_an_alloy": true, "strains_along_the_cell_vectors_in_the_plane_percent": [-2.78, -2.78], "principal_strains_in_the_plane_percent": [-2.78, -2.78], "strain_along_the_growth_percent": 2.37, "mean_bonds_A": {"Nb–O": 1.971}, "mean_B_O_B_angles_degrees": {"in the plane": 158.7, "across the plane": 180.0}, "electronic_permittivity_r2scan": 5.6, "share_of_exact_exchange": 0.179, "orbitals_of_the_edges_r2scan": {"valence": {"O 2p": 0.998}, "conduction": {"Nb 4d": 1.0}}, "gap_eV": {"r²SCAN": 2.233, "HSE06": 3.133, "dielectric-dependent hybrid": 3.278, "that hybrid with spin–orbit coupling": 3.26}, "structure_before_relaxing_A": {"symbols": ["O", "O", "O", "O", "O", "O", "O", "O", "O", "O", "O", "O", "Nb", "Nb", "Nb", "Nb", "K", "Na", "K", "Na"], "cell": [[5.417, 0.0, 0.0], [0.0, 5.417, 0.0], [0.0, 0.0, 8.014521]], "positions": [[1.218825, 1.489675, -0.200363], [3.927325, 1.218825, 0.200363], [1.489675, 4.198175, -0.200363], [4.198175, 3.927325, 0.200363], [0.27085, 0.0, 2.00363], [2.43765, 2.7085, 2.00363], [1.489675, 1.218825, 4.207624], [4.198175, 1.489675, 3.806898], [1.218825, 3.927325, 4.207624], [3.927325, 4.198175, 3.806898], [-0.27085, 0.0, 6.010891], [2.97935, 2.7085, 6.010891], [0.0, 0.0, 0.0], [2.7085, 2.7085, 0.0], [0.0, 0.0, 4.007261], [2.7085, 2.7085, 4.007261], [2.7085, 0.0, 2.00363], [0.0, 2.7085, 2.00363], [2.7085, 0.0, 6.010891], [0.0, 2.7085, 6.010891]]}, "structure_after_relaxing_A": {"symbols": ["O", "O", "O", "O", "O", "O", "O", "O", "O", "O", "O", "O", "Nb", "Nb", "Nb", "Nb", "K", "Na", "K", "Na"], "cell": [[5.417, 0.0, 0.0], [0.0, 5.417, 0.0], [0.0, 7e-05, 8.066659]], "positions": [[1.082506, 1.626081, 8.066424], [3.825671, 1.11719, 0.000134], [1.591329, 4.29988, 8.066525], [4.334494, 3.790989, 0.000236], [0.000208, 1.7e-05, 2.016665], [2.708133, 2.708517, 2.016665], [1.591329, 1.117225, 4.033464], [4.334494, 1.626046, 4.033094], [1.082506, 3.791024, 4.033565], [3.825671, 4.299845, 4.033196], [5.416792, 5.2e-05, 6.049994], [2.708867, 2.708552, 6.049994], [0.0, -0.0, -0.0], [2.7085, 2.7085, -0.0], [0.0, 3.5e-05, 4.03333], [2.7085, 2.708535, 4.03333], [2.708534, 1.7e-05, 2.016665], [0.000166, 2.708517, 2.016665], [2.708466, 5.2e-05, 6.049994], [-0.000166, 2.708552, 6.049994]]}}, {"material": "BiAl₀.₅Ga₀.₅O₃", "is_an_ordered_model_of_an_alloy": true, "strains_along_the_cell_vectors_in_the_plane_percent": [0.0, 0.0], "principal_strains_in_the_plane_percent": [-0.0, -0.0], "strain_along_the_growth_percent": -0.13, "mean_bonds_A": {"Al–O": 1.924, "Ga–O": 1.994}, "mean_B_O_B_angles_degrees": {"in the plane": 155.5, "across the plane": 155.4}, "electronic_permittivity_r2scan": 6.1, "share_of_exact_exchange": 0.164, "orbitals_of_the_edges_r2scan": {"valence": {"O 2s": 0.011, "O 2p": 0.827, "Bi 6s": 0.142, "Bi 6p": 0.008}, "conduction": {"O 2s": 0.126, "O 2p": 0.169, "Bi 6p": 0.701}}, "gap_eV": {"r²SCAN": 3.059, "HSE06": 3.666, "dielectric-dependent hybrid": 3.758, "that hybrid with spin–orbit coupling": 3.164}, "structure_before_relaxing_A": {"symbols": ["O", "O", "O", "O", "O", "O", "O", "O", "O", "O", "O", "O", "Al", "Ga", "Ga", "Al", "Bi", "Bi", "Bi", "Bi"], "cell": [[5.417, 0.0, 0.0], [0.0, 5.417, 0.0], [0.0, 0.0, 7.661]], "positions": [[1.218825, 1.489675, -0.19152], [3.927325, 1.218825, 0.19152], [1.489675, 4.198175, -0.19152], [4.198175, 3.927325, 0.19152], [0.270857, 0.0, 1.91525], [2.437643, 2.7085, 1.91525], [1.218825, 1.489675, 4.02202], [3.927325, 1.218825, 3.63898], [1.489675, 4.198175, 4.02202], [4.198175, 3.927325, 3.63898], [-0.270857, 0.0, 5.74575], [2.979357, 2.7085, 5.74575], [0.0, 0.0, 0.0], [2.7085, 2.7085, 0.0], [0.0, 0.0, 3.8305], [2.7085, 2.7085, 3.8305], [2.7085, 0.0, 1.91525], [0.0, 2.7085, 1.91525], [2.7085, 0.0, 5.74575], [0.0, 2.7085, 5.74575]]}, "structure_after_relaxing_A": {"symbols": ["O", "O", "O", "O", "O", "O", "O", "O", "O", "O", "O", "O", "Al", "Ga", "Ga", "Al", "Bi", "Bi", "Bi", "Bi"], "cell": [[5.417, 0.0, 0.0], [0.0, 5.417, 0.0], [-0.003191, 0.0, 7.650879]], "positions": [[1.105943, 1.540454, 7.361893], [3.886547, 1.133811, 0.301636], [1.527262, 4.283189, 7.349243], [4.307866, 3.876546, 0.288986], [0.406227, 0.093857, 1.877958], [2.300677, 2.802357, 1.947482], [1.176452, 1.574689, 4.127076], [3.816038, 1.168046, 3.536453], [1.597771, 4.248954, 4.114426], [4.237357, 3.842311, 3.523804], [5.007582, -0.093857, 5.772922], [3.113132, 2.614643, 5.703397], [0.0, -0.0, -0.0], [2.7085, 2.7085, -0.0], [-0.001595, -0.0, 3.82544], [2.706905, 2.7085, 3.82544], [2.742256, -0.211077, 1.929107], [-0.035351, 2.497423, 1.896333], [2.671554, 0.211077, 5.721772], [0.03216, 2.919577, 5.754547]]}}], "superlattice": {"thicknesses_A": {"BiAl₀.₅Ga₀.₅O₃": 21.0, "K₀.₅Na₀.₅NbO₃": 26.2}, "atoms_held": [1, 3, 6, 8, 11, 14, 17, 20, 23, 26, 29, 31, 34, 36, 39, 42, 45, 48, 51, 53, 56, 59, 63, 66, 70, 73, 76, 79, 82, 85, 89, 92, 95, 98, 102, 105, 108, 111, 115, 118], "structure_before_relaxing_A": {"symbols": ["O", "O", "O", "O", "O", "O", "O", "O", "O", "O", "O", "O", "O", "O", "O", "O", "O", "O", "O", "O", "O", "O", "O", "O", "O", "O", "O", "O", "O", "O", "O", "O", "O", "Al", "Al", "Al", "Ga", "Ga", "Ga", "Ga", "Ga", "Al", "Al", "Al", "Bi", "Bi", "Bi", "Bi", "Bi", "Bi", "Bi", "Bi", "Bi", "Bi", "Bi", "O", "O", "O", "O", "O", "O", "O", "O", "O", "O", "O", "O", "O", "O", "O", "O", "O", "O", "O", "O", "O", "O", "O", "O", "O", "O", "O", "O", "O", "O", "O", "O", "O", "O", "O", "O", "O", "O", "O", "Nb", "Nb", "Nb", "Nb", "Nb", "Nb", "Nb", "Nb", "Nb", "Nb", "Nb", "Nb", "Nb", "K", "K", "K", "Na", "Na", "Na", "K", "K", "K", "K", "Na", "Na", "Na"], "cell": [[5.417, 0.0, 0.0], [0.0, 5.417, 0.0], [-0.008775, 0.000227, 47.256559]], "positions": [[1.100359, 1.540681, 46.967573], [1.105943, 1.540454, 7.361893], [1.102752, 1.540454, 15.012772], [3.883356, 1.133811, 7.952515], [3.880165, 1.133811, 15.603394], [1.521678, 4.283416, 46.954923], [1.527262, 4.283189, 7.349243], [1.524071, 4.283189, 15.000122], [4.304675, 3.876546, 7.939865], [4.301484, 3.876546, 15.590744], [0.406227, 0.093857, 1.877958], [0.403036, 0.093857, 9.528837], [0.399845, 0.093857, 17.179716], [2.300677, 2.802357, 1.947482], [2.297486, 2.802357, 9.598361], [2.294295, 2.802357, 17.24924], [1.176452, 1.574689, 4.127076], [1.173261, 1.574689, 11.777955], [1.17007, 1.574689, 19.428834], [3.816038, 1.168046, 3.536453], [3.812847, 1.168046, 11.187332], [3.809656, 1.168046, 18.838211], [1.597771, 4.248954, 4.114426], [1.59458, 4.248954, 11.765305], [1.591389, 4.248954, 19.416184], [4.237357, 3.842311, 3.523804], [4.234166, 3.842311, 11.174683], [4.230975, 3.842311, 18.825562], [5.007582, 5.323143, 5.772922], [5.004391, 5.323143, 13.423801], [3.113132, 2.614643, 5.703397], [3.109941, 2.614643, 13.354276], [3.10675, 2.614643, 21.005155], [-0.0, 0.0, -0.0], [5.413809, 5.417, 7.650879], [5.410618, 5.417, 15.301758], [2.705309, 2.7085, 7.650879], [2.702118, 2.7085, 15.301758], [5.415405, 5.417, 3.82544], [5.412214, 5.417, 11.476319], [5.409023, 5.417, 19.127198], [2.706905, 2.7085, 3.82544], [2.703714, 2.7085, 11.476319], [2.700523, 2.7085, 19.127198], [2.742256, 5.205923, 1.929107], [2.739065, 5.205923, 9.579986], [2.735874, 5.205923, 17.230865], [5.381649, 2.497423, 1.896333], [5.378458, 2.497423, 9.547212], [5.375267, 2.497423, 17.198091], [2.671554, 0.211077, 5.721772], [2.668363, 0.211077, 13.372651], [0.03216, 2.919577, 5.754547], [0.028969, 2.919577, 13.405426], [0.025778, 2.919577, 21.056305], [1.073731, 1.626029, 23.056347], [1.073731, 1.626099, 31.123006], [1.073731, 1.626169, 39.189665], [3.816896, 1.117208, 23.056716], [3.816896, 1.117278, 31.123375], [3.816896, 1.117348, 39.190034], [3.825671, 1.11719, 0.000134], [1.582554, 4.299828, 23.056448], [1.582554, 4.299898, 31.123107], [1.582554, 4.299968, 39.189766], [4.325719, 3.791007, 23.056818], [4.325719, 3.791077, 31.123477], [4.325719, 3.791147, 39.190136], [4.334494, 3.790989, 0.000236], [5.408433, 5.417035, 25.073247], [5.408433, 5.417105, 33.139906], [5.408433, 5.417175, 41.206565], [2.699358, 2.708535, 25.073247], [2.699358, 2.708605, 33.139906], [2.699358, 2.708675, 41.206565], [1.582554, 1.117243, 27.090046], [1.582554, 1.117313, 35.156705], [1.582554, 1.117383, 43.223364], [4.325719, 1.626064, 27.089676], [4.325719, 1.626134, 35.156335], [4.325719, 1.626204, 43.222994], [1.073731, 3.791042, 27.090147], [1.073731, 3.791112, 35.156806], [1.073731, 3.791182, 43.223465], [3.816896, 4.299863, 27.089778], [3.816896, 4.299933, 35.156437], [3.816896, 4.300003, 43.223096], [5.408017, 5.417, 21.039917], [5.408017, 5.41707, 29.106576], [5.408017, 5.41714, 37.173235], [5.408017, 5.41721, 45.239894], [2.700092, 2.70857, 29.106576], [2.700092, 2.70864, 37.173235], [2.700092, 2.70871, 45.239894], [5.408225, 5.417018, 23.056582], [5.408225, 5.417088, 31.123241], [5.408225, 5.417158, 39.1899], [2.699725, 2.708518, 23.056582], [2.699725, 2.708588, 31.123241], [2.699725, 2.708658, 39.1899], [2.7085, 2.7085, -0.0], [5.408225, 5.417053, 27.089912], [5.408225, 5.417123, 35.156571], [5.408225, 5.417193, 43.22323], [2.699725, 2.708553, 27.089912], [2.699725, 2.708623, 35.156571], [2.699725, 2.708693, 43.22323], [2.699759, 5.417035, 25.073247], [2.699759, 5.417105, 33.139906], [2.699759, 5.417175, 41.206565], [5.408391, 2.708535, 25.073247], [5.408391, 2.708605, 33.139906], [5.408391, 2.708675, 41.206565], [2.699691, 5.417, 21.039917], [2.699691, 5.41707, 29.106576], [2.699691, 5.41714, 37.173235], [2.699691, 5.41721, 45.239894], [5.408059, 2.70857, 29.106576], [5.408059, 2.70864, 37.173235], [5.408059, 2.70871, 45.239894]]}, "structure_after_relaxing_A": {"symbols": ["O", "O", "O", "O", "O", "O", "O", "O", "O", "O", "O", "O", "O", "O", "O", "O", "O", "O", "O", "O", "O", "O", "O", "O", "O", "O", "O", "O", "O", "O", "O", "O", "O", "Al", "Al", "Al", "Ga", "Ga", "Ga", "Ga", "Ga", "Al", "Al", "Al", "Bi", "Bi", "Bi", "Bi", "Bi", "Bi", "Bi", "Bi", "Bi", "Bi", "Bi", "O", "O", "O", "O", "O", "O", "O", "O", "O", "O", "O", "O", "O", "O", "O", "O", "O", "O", "O", "O", "O", "O", "O", "O", "O", "O", "O", "O", "O", "O", "O", "O", "O", "O", "O", "O", "O", "O", "O", "Nb", "Nb", "Nb", "Nb", "Nb", "Nb", "Nb", "Nb", "Nb", "Nb", "Nb", "Nb", "Nb", "K", "K", "K", "Na", "Na", "Na", "K", "K", "K", "K", "Na", "Na", "Na"], "cell": [[5.417, 0.0, 0.0], [0.0, 5.417, 0.0], [-0.008775, 0.000227, 47.256559]], "positions": [[1.152929, 1.488987, 47.111592], [1.105943, 1.540454, 7.361893], [1.071392, 1.567148, 15.010046], [3.883356, 1.133811, 7.952515], [3.817911, 1.08646, 15.556768], [1.443829, 4.204359, 47.189837], [1.527262, 4.283189, 7.349243], [1.552466, 4.326984, 15.047909], [4.304675, 3.876546, 7.939865], [4.288827, 3.885496, 15.561752], [0.369398, 0.142169, 1.929297], [0.403036, 0.093857, 9.528837], [0.369207, 0.129797, 17.132732], [2.35587, 2.793838, 2.002237], [2.297486, 2.802357, 9.598361], [2.359932, 2.790943, 17.208526], [1.163699, 1.603623, 4.136607], [1.173261, 1.574689, 11.777955], [1.140635, 1.558795, 19.246932], [3.815809, 1.169107, 3.582097], [3.812847, 1.168046, 11.187332], [3.892868, 1.233467, 18.814871], [1.628367, 4.285892, 4.088512], [1.59458, 4.248954, 11.765305], [1.383635, 4.066774, 19.267593], [4.242045, 3.842959, 3.555726], [4.234166, 3.842311, 11.174683], [4.191841, 3.824695, 19.007472], [5.01352, 5.330335, 5.78598], [5.004391, 5.323143, 13.423801], [3.109489, 2.624441, 5.720367], [3.109941, 2.614643, 13.354276], [2.865074, 2.700479, 21.07004], [0.009013, -0.029859, -0.033899], [5.413809, 5.417, 7.650879], [5.379717, 5.417984, 15.28296], [2.705309, 2.7085, 7.650879], [2.724087, 2.706824, 15.290199], [5.398697, 5.418398, 3.848152], [5.412214, 5.417, 11.476319], [5.396294, 5.438345, 19.122966], [2.72412, 2.701938, 3.852888], [2.703714, 2.7085, 11.476319], [2.676858, 2.657556, 19.114823], [2.704268, 5.152179, 1.984242], [2.739065, 5.205923, 9.579986], [2.689786, 5.198028, 17.139942], [5.407641, 2.449284, 1.890936], [5.378458, 2.497423, 9.547212], [5.441389, 2.461733, 17.253355], [2.678794, 0.20817, 5.72935], [2.668363, 0.211077, 13.372651], [0.022679, 2.907948, 5.761482], [0.028969, 2.919577, 13.405426], [0.03248, 2.975261, 20.734401], [1.127985, 1.551612, 23.030622], [1.073731, 1.626099, 31.123006], [1.100708, 1.607237, 39.197527], [3.798492, 1.051127, 23.101326], [3.816896, 1.117278, 31.123375], [3.814561, 1.111925, 39.217902], [3.98231, 1.229017, 0.273689], [1.583717, 4.2345, 23.019757], [1.582554, 4.299898, 31.123107], [1.597258, 4.280156, 39.189275], [4.385496, 3.708876, 23.220033], [4.325719, 3.791077, 31.123477], [4.335215, 3.758173, 39.204752], [4.199733, 3.980651, 0.262289], [5.434778, 5.42817, 25.095295], [5.408433, 5.417105, 33.139906], [5.437199, 5.381985, 41.19698], [2.649841, 2.685632, 25.10645], [2.699358, 2.708605, 33.139906], [2.657014, 2.714611, 41.223334], [1.570008, 1.135123, 27.122225], [1.582554, 1.117313, 35.156705], [1.57412, 1.163088, 43.314954], [4.348816, 1.646, 27.091881], [4.325719, 1.626134, 35.156335], [4.355326, 1.63459, 43.16623], [1.089653, 3.816771, 27.12288], [1.073731, 3.791112, 35.156806], [1.138354, 3.839027, 43.337483], [3.810331, 4.319431, 27.091358], [3.816896, 4.299933, 35.156437], [3.830142, 4.310115, 43.219327], [5.28283, 5.243995, 21.120435], [5.39733, 5.427994, 29.114461], [5.408017, 5.41714, 37.173235], [5.305081, 5.410279, 45.298724], [2.710888, 2.707088, 29.120134], [2.700092, 2.70864, 37.173235], [2.922397, 2.695425, 45.255811], [5.391512, 5.467088, 23.139246], [5.408225, 5.417088, 31.123241], [5.395718, 5.424912, 39.283208], [2.75527, 2.749903, 23.034087], [2.699725, 2.708588, 31.123241], [2.697371, 2.72539, 39.105495], [2.6665, 2.687853, -0.156895], [5.406476, 5.369338, 27.142119], [5.408225, 5.417123, 35.156571], [5.397168, 5.386791, 43.415048], [2.726599, 2.660141, 27.073056], [2.699725, 2.708623, 35.156571], [2.729733, 2.677406, 43.102014], [2.681642, 5.395639, 25.094212], [2.699759, 5.417105, 33.139906], [2.688228, 5.42097, 41.229844], [5.485884, 2.692864, 25.13105], [5.408391, 2.708605, 33.139906], [5.439116, 2.715817, 41.196078], [2.671633, 5.481057, 20.953846], [2.69607, 5.404717, 29.116925], [2.699691, 5.41714, 37.173235], [2.693301, 5.406989, 45.315639], [5.4242, 2.676559, 29.122568], [5.408059, 2.70864, 37.173235], [5.401974, 2.678504, 45.243138]]}}, "run_times": ["r²SCAN relaxation of a strained layer in the DFT code, 4 runs (20 atoms): 45 to 85 s each on 16 vCPUs (AMD EPYC, Intel Xeon).", "r²SCAN bands and permittivity of a strained layer in the DFT code, 2 runs (20 atoms): 120 to 124 s each on 16 vCPUs (Intel Xeon).", "r²SCAN, HSE06, dielectric-dependent hybrid and spin–orbit levels of a strained layer in the DFT code, 2 runs (20 atoms): 100 to 239 s each on 16 vCPUs (AMD EPYC, Intel Xeon).", "r²SCAN relaxation of the superlattice (120 atoms): 339 s on 16 vCPUs (Intel Xeon)."]}